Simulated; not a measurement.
{"formula": "ScSbSe3", "space_group": "R3m", "property": "point defect", "of": {"defect": "Pm on Sb's site"}, "method": {"name": "HSE06 supercell at one k-point, with the atoms held where r²SCAN+rVV10 left them after a search in PBEsol, and corrected for its size, with the 4f electrons of Pm held in the core, as many as Pm³⁺ has", "program": "VASP 6.6.1, with our DFT code for the band gap and the permittivities, our DFT code for the step to the valence-band top, and pydefect 0.10.1 for the correction", "known_error": "This sort of defect wasn't checked systematically, but donors' levels deeper than 0.1 eV were 0.3 eV from measured ones on average, and anion vacancies' 0.5 eV; any level at which the 4f shell of Pm gains or loses an electron is missing, and so is any charge that needs one. Any check of this hybrid's levels against measurement, here or in the notes, used r²SCAN's step from the supercell's highest filled level to the valence-band top. None was repeated with the hybrid's own step, which is used here. That step is calculated in our DFT code, and is taken to be the same in VASP."}, "notes": ["Charges from +2 to −4 were calculated, in a supercell of 50 atoms whose images lie 10.4 Å apart. There, at one mean-value k-point, away from Γ, VASP relaxed 24 defect structures with PBEsol, and then, with r²SCAN+rVV10, the best at each charge that the defect held. A relaxation stops, often at its first step in the second functional, once it is predicted to gain under 4 meV more in the first or 8 meV in the second, and that gain is counted. One that runs out of steps may have up to 50 meV left. The size correction (after Kumagai and Oba) uses a static permittivity of 12 to 53 by axis.", "The 4f electrons of Pm are held in the core, so any band edge, level or trapping that they would bring is left out.", "An electron that might trap itself beside it wasn't sought. Only the nearest neighbours are listed, so longer bonds may be left out.", "The remaining notes are on the crystal's structure and ground state.", "Without spin–orbit coupling, a narrow gap in r²SCAN+rVV10 of a compound of Sb, Te, Hg or Tl can be too wide as well as too narrow.", "With spin–orbit coupling a gap in r²SCAN+rVV10 is usually too narrow, so it needn't be nearer the real one than the gap without."], "caution": "Some of these results are doubtful; see the notes after them.", "structure": {"cell": {"a": 3.935, "c": 28.501}, "sites": [["Sc", "3a", 0, 0, 0], ["Sb", "3a", 0, 0, 0.2031], ["Se", "3a", 0, 0, 0.38], ["Se", "3a", 0, 0, 0.6077], ["Se", "3a", 0, 0, 0.8157]], "relaxed_in": "r²SCAN+rVV10", "starting_structure": "a calculated one, made by putting other elements into a structure from the Materials Project or the Crystallography Open Database and relaxing it with the learned potential PET-OMat"}, "values": {"host_band_gap_eV": 1.24, "stable_charges": null, "transition_levels": [{"charges": "0/-2", "above_valence_band_eV": null, "below_conduction_band_eV": null}, {"charges": "-2/-4", "above_valence_band_eV": 0.91, "below_conduction_band_eV": 0.32}]}, "ground_state": {"method": "r²SCAN+rVV10", "program": "our DFT code", "energy_above_hull_meV_per_atom": 41, "magnetic_order": "none"}, "notes_on_the_results": {"notes": ["VASP then ran HSE06 on four of the defect's structures and on the perfect cell, with the atoms held. Those are the states that were stable in r²SCAN or might become so, and the hybrid hasn't tested any other charge. The valence-band top is the perfect cell's highest level, moved by HSE06's own step from its k-point to the true top, and the gap of 1.2 eV is HSE06's by our DFT code. These values leave out spin–orbit coupling, which narrows the ground state's gap by 0.26 eV. The step from the perfect cell's highest filled level to the valence-band top is 0.33 eV, by two HSE06 runs in our DFT code on r²SCAN+rVV10's structures: the perfect supercell at its one k-point, and the crystal's own cell on a k-mesh. Having only one k-point shifts that level, usually downwards through the exact exchange, and counting the step from it cancels that error.", "As the Fermi level rises through the gap, the defect's charge seems to go from 0 to −2, then −4. (0/−2) isn't settled: at a charge of −1, its hole might trap itself in so polar a crystal, and no distortion that would trap it was calculated. Whatever that state's energy, the charges 0 and −2 cross 0.74 eV above the valence-band top and 0.50 eV below the conduction-band bottom. The charge of 0 may not be stable at all, since the state at a charge of −1 may lie lower. (−2/−4) lies 0.91 eV above the valence-band top and 0.32 eV below the conduction-band bottom. It takes more than one electron at once (negative U), and there the charge −3 lies 0.19 eV higher. No positive state was found to be stable in the gap.", "Counting from the valence-band top, the study from r²SCAN+rVV10's energies, in the same gap, has (0/−2) unsettled at 0.72 eV; (−2/−4) at 0.87 eV.", "At a charge of 0, it has 6 Se at 2.89 to 2.97 Å, where Sb had 6 Se at 2.75 to 3.05 Å, and lies 0.3 Å off the site. At a charge of −2, it has 6 Se at 2.89 to 3.01 Å and 2 Sb at 3.39 to 3.42 Å, where Sb had 6 Se at 2.75 to 3.05 Å, and lies 0.4 Å off the site. At a charge of −4, it has 6 Se at 2.95 to 3.04 Å and 3 Sb at 3.32 to 3.51 Å, where Sb had 6 Se at 2.75 to 3.05 Å, and lies 0.4 Å off the site.", "The remaining notes are on the crystal's structure and ground state.", "Another structure of this formula, one from Alexandria in space group P2_1/m, lies 14 meV per atom below the crystal."]}, "run_times": {"this_property": ["Our DFT code, r²SCAN single point, 2 runs (5 atoms): 6 s (100 k-points) and 7 s (392 k-points) on 4 vCPUs (AMD EPYC).", "Our DFT code, r²SCAN single point with band energies, 4 runs (5 atoms, 100 k-points): from 7 s (bands at 60 k-points) to 9 s (bands at 19 k-points) on 4 vCPUs (AMD EPYC), summing to 31 s.", "Our DFT code, HSE06 single point with band energies (5 atoms, 121 k-points, bands at 3 k-points): 56 s on 16 vCPUs (AMD EPYC).", "Our DFT code, r²SCAN single point with band energies (5 atoms, 169 k-points, bands at 4 k-points): 7 s on 4 vCPUs (AMD EPYC).", "Our DFT code, r²SCAN DFPT Γ-point phonons, permittivity and Born charges with their ground state (5 atoms, 242 k-points, further k-points of its own for the field's response): 38 s on 16 vCPUs (AMD EPYC).", "pydefect, finite-size charge corrections, 27 runs: 2 to 4 s each on 4 vCPUs, summing to 63 s.", "Our DFT code, HSE06 single point of the perfect supercell for the step to the valence-band top (50 atoms, 1 k-point): 15 s on 16 vCPUs (Intel Xeon).", "Our DFT code, HSE06 single point with band edges for the step to the valence-band top (5 atoms, 192 k-points): 10 s on 16 vCPUs (Intel Xeon).", "Its runs, timed or not, include those on the perfect crystal, and the semilocal search for the defect's structures."]}}